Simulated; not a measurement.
{"formula": "MgMnP", "space_group": "Pnma", "property": "magnetic ground state among collinear orders", "method": {"name": "r²SCAN", "program": "dft", "known_error": "On metals of V to Ni other than oxides and halides in our tests, it told rightly whether a magnet has a net moment or is an antiferromagnet in 82 of 96, made strong magnets' net moments 14% too large on average, and gave moments to 13 of 22 that have no magnetic order. Its competing phases and elements may have used any of our builds. Put on one zero, their energies agreed within 0.13 meV per atom in nine of ten, but about one magnetic run in fifty ended in another state."}, "notes": ["The moments are spins alone, and a site's is that within a sphere whose radius is about 0.4 of its atom's shortest bond.", "Plain r²SCAN's moments in the antiferromagnetic metals that we tested were about right where the measured ones are large, but 1 to 2 μB too high where those are about 2 μB or less. Plain r²SCAN also gives moments, small or large, to many metals that have no magnetic order.", "r²SCAN's large moments on Mn made several metals' volumes over 5% too large in our tests."], "caution": "Some of these results are doubtful; see the notes after them.", "structure": {"cell": {"a": 6.662, "b": 3.827, "c": 7.203}, "sites": [["Mg", "4c", 0.0291, 0.25, 0.1755], ["Mn", "4c", 0.1306, 0.25, 0.5592], ["P", "4c", 0.2582, 0.25, 0.8751]], "relaxed_in": "r²SCAN", "starting_structure": "a calculated one from the Alexandria database"}, "values": {"magnetic_order": "antiferromagnetic", "kind_of_order_is_decided_in_this_method": true, "net_moment_μB_per_formula_unit": 0.0, "site_moments_μB": {"Mn": [3.33, -3.33]}, "list_of_orders": [{"order": "the ground state's order (spins opposed in none of the Mn–Mn pairs at 2.74 Å, none at 3.82 Å and all at 4.36 Å)", "energy_meV_per_magnetic_atom": -149}, {"order": "spins opposed in none of the Mn–Mn pairs at 2.74 Å, none at 3.82 Å and half at 4.36 Å", "energy_meV_per_magnetic_atom": -74}, {"order": "parallel spins", "energy_meV_per_magnetic_atom": 0}, {"order": "spins opposed in all of the Mn–Mn pairs at 2.74 Å, none at 3.82 Å and none at 4.36 Å", "energy_meV_per_magnetic_atom": 8.8}]}, "ground_state": {"method": "r²SCAN", "program": "dft", "energy_above_hull_meV_per_atom": 65}, "notes_on_the_results": {"notes": ["By their coarse meshes of k-points, the list's energies can be several meV off.", "Spins are parallel out to 3.83 Å, and opposed in all of the Mn–Mn pairs at 4.32 Å and in all at 4.38 Å. The spins form (100) layers 1.7 Å apart, two up and two down.", "This is the lowest state found from 13 collinear starts. The list's distances and energies, per Mn, are from rougher runs with fewer k-points, on the structure relaxed from parallel spins. With the two compared states relaxed and with the full k-points, this state lies 195 meV per Mn below parallel spins. The list leaves out further states, from +8.9 up."]}}